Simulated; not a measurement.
{"formula": "Bi6ZrO8(PO4)2", "space_group": "C2", "property": "relaxed structure and formation energy", "method": {"name": "r²SCAN", "program": "dft", "known_error": "On oxides and halides in our tests, it missed measured formation enthalpies by 0.07 eV per atom and volumes by 1% on average. Its competing phases and elements may have used any of our builds. Put on one zero, their energies agreed within 0.13 meV per atom in nine of ten, but about one magnetic run in fifty ended in another state."}, "notes": ["A learned potential took the relaxation's first steps, and DFT finished it. No distortion of lower symmetry was looked for, except any that an order of spins or orbitals brings, so the crystal may be unstable against one.", "The values with spin–orbit coupling rest on a further run, with no atom moved. All the others leave it out. In our tests on four compounds of Pb, formation energies lay 0.12 eV per atom below measured enthalpies on average without the coupling, and 0.03 below with it.", "The hull is built from a list of measured and predicted phases of these elements, in the same method. Most of those were relaxed by a learned potential and then loosely by DFT, which in a few left the potential's cell as it was.", "In our tests the cohesive energies of 22 transition metals missed by 0.4 eV per atom on average, and a compound carries its elements' errors in proportion.", "Without spin–orbit coupling, which lowers free atoms of Tl, Pb, Bi and Po, the cohesive energy is too high.", "A label such as Bi1 counts that element's sites, in the structure's order.", "Our list of phases has no other structure of this formula, so none was compared.", "With spin–orbit coupling a gap in r²SCAN is usually too narrow, so it needn't be nearer the real one than the gap without."], "structure": {"cell": {"a": 15.544, "b": 5.476, "c": 11.421, "beta": 132.69}, "sites": [["Bi", "4c", 0.0088, 0, 0.35], ["Bi", "4c", 0.1649, 0.4969, 0.6778], ["Bi", "4c", 0.1795, 0.5591, 0.0169], ["Zr", "2a", 0, 0.9924, 0], ["P", "4c", 0.1341, 0.4889, 0.2798], ["O", "2b", 0, 0.2511, 0.5], ["O", "2b", 0, 0.7656, 0.5], ["O", "4c", 0.0508, 0.7039, 0.1678], ["O", "4c", 0.0708, 0.2521, 0.175], ["O", "4c", 0.1402, 0.474, 0.4174], ["O", "4c", 0.1463, 0.7383, 0.8187], ["O", "4c", 0.1473, 0.232, 0.8144], ["O", "4c", 0.153, 0.9319, 0.0577], ["O", "4c", 0.2501, 0.5139, 0.3198]], "relaxed_in": "r²SCAN", "before_relaxation": {"source": "a guess, made by putting other elements into another crystal's structure, and relaxing or resizing it with learned potentials", "space_group": "C2", "cell": {"a": 15.617, "b": 5.482, "c": 11.412, "beta": 132.61}, "sites": [["Bi", "4c", 0.0081, 0, 0.3487], ["Bi", "4c", 0.1645, 0.4979, 0.6776], ["Bi", "4c", 0.1801, 0.5541, 0.019], ["Zr", "2a", 0, 0.982, 0], ["P", "4c", 0.1307, 0.4782, 0.2781], ["O", "2b", 0, 0.2485, 0.5], ["O", "2b", 0, 0.7639, 0.5], ["O", "4c", 0.0495, 0.6955, 0.1673], ["O", "4c", 0.0649, 0.2432, 0.1725], ["O", "4c", 0.1365, 0.4635, 0.4157], ["O", "4c", 0.1463, 0.7355, 0.8199], ["O", "4c", 0.148, 0.2281, 0.8146], ["O", "4c", 0.1545, 0.9264, 0.0625], ["O", "4c", 0.2461, 0.4967, 0.3178]]}}, "values": {"formation_energy_eV_per_atom": -1.989, "energy_above_hull_meV_per_atom": 0, "cohesive_energy_eV_per_atom": 4.85, "band_gap_eV": 3.37, "gap_is_direct": true, "least_direct_gap_eV": 3.37, "density_g_per_cm3": 7.73, "volume_Å3_per_atom": 14.29, "magnetic_order": "none", "formation_energy_with_spin_orbit_eV_per_atom": -1.876, "band_gap_with_spin_orbit_eV": 3.03, "least_direct_gap_with_spin_orbit_eV": 3.06, "dimensions_of_bonding": 3, "is_polar": true, "nearest_neighbours_Å": {"P–O": 1.51, "Zr–O": 2.02, "Bi–O": 2.18}, "neighbours": {"Bi1": "8 O (4 at 2.20 to 2.30 and 4 at 3.02 to 3.07 Å) [1 more O at 3.31 Å]", "Bi2": "7 O (5 at 2.25 to 2.41 and 2 at 2.73 to 2.95 Å) [1 more O at 3.12 Å]", "Bi3": "7 O (3 at 2.18 to 2.20 and 4 at 2.65 to 2.84 Å) [distorted BiO₃ trigonal pyramid; 2 more O at 3.32 to 3.35 Å]", "Zr": "6 O (2 at 2.02, 2 at 2.06 and 2 at 2.18 Å) [ZrO₆ octahedron, angles 79 to 100°]", "P": "4 O at 1.51 to 1.58 Å", "O1 and O2": "4 Bi at 2.22 to 2.41 Å", "O3": "1 P at 1.57 Å, 1 Zr at 2.18 Å (P–O–Zr 150°) and 2 Bi at 2.77 and 3.04 Å", "O4": "1 P at 1.58 Å and 1 Zr at 2.06 Å (P–O–Zr 162°)", "O5": "1 P at 1.51 Å and 1 Bi at 2.73 Å (P–O–Bi 173°)", "O6 and O7": "4 Bi (3 at 2.18 to 2.30 and 1 at 2.65 to 2.69 Å)", "O8": "1 Zr at 2.02 Å and 2 Bi at 2.19 and 2.38 Å", "O9": "1 P at 1.54 Å and 3 Bi (1 at 2.84, 1 at 2.95 and 1 at 3.02 Å)"}, "shortest_distances_of_other_pairs_Å": {"Bi–Bi": 3.51, "Bi–Zr": 3.57}, "lowest_mixture_of_other_formulas": [{"formula": "Bi3O3(PO4)", "space_group": "C2/m", "share_of_atoms": 0.88, "formation_energy_eV_per_atom": -1.736, "structure_is_by_analogy": true}, {"formula": "ZrO2", "space_group": "P2_1/c", "share_of_atoms": 0.12, "formation_energy_eV_per_atom": -3.742, "structure_is_from": "the Materials Project"}], "energy_above_that_mixture_meV_per_atom": -12}, "notes_on_the_results": {"notes": ["Through its 8 O, Bi1 shares a face with 1 Bi, edges with 5 Bi, 1 Zr and 1 P, and corners with 3 Bi and 2 P. Through its 7 O, Bi2 shares faces with 2 Bi, edges with 4 Bi, and corners with 2 Bi, 1 Zr and 2 P. Through its 7 O, Bi3 shares a face with 1 Bi, edges with 5 Bi and 1 Zr, and corners with 3 Bi and 2 P. Through its 6 O, Zr shares edges with 4 Bi, and corners with 2 Bi and 4 P. Through its 4 O, P shares an edge with 1 Bi, and corners with 6 Bi and 2 Zr.", "The formation energy is relative to rhombohedral Bi, ω-Zr (lower in r²SCAN than its usual form), black P (measured enthalpies usually start from red P or else from white P, which lies higher) and O₂ molecules.", "The relaxed crystal is itself among the listed phases, one built by analogy with a form of Bi₆TiP₂O₁₆.", "No moments survive from a start with parallel spins.", "The band gap is direct, at Γ.", "Without spin–orbit coupling, a wide gap in r²SCAN of an oxide of Bi is typically within about 10% of the measured edge of absorption."]}, "run_times": {"relaxation_and_ground_state": ["The learned potential PET-MAD, first guess at the structure, which DFT may not use (25 atoms): 16 s on 4 vCPUs (AMD EPYC).", "r²SCAN single point, 2 runs (25 atoms, 24 k-points): 17 s and 33 s (spin-polarised) on 4 vCPUs (AMD EPYC).", "r²SCAN single point (25 atoms, 144 k-points): 19 s on 16 vCPUs (AMD EPYC).", "r²SCAN relaxation (25 atoms, 24 k-points, 7 steps): 14 s on 16 vCPUs (AMD EPYC).", "r²SCAN single point with band energies (25 atoms, 24 k-points, bands at 64 k-points): 23 s on 16 vCPUs (AMD EPYC).", "r²SCAN single point with band energies (25 atoms, 24 k-points, bands at 5 k-points): 23 s on 4 vCPUs (AMD EPYC).", "r²SCAN+SOC single point with band energies, 2 runs (25 atoms, 24 k-points): 32 s (bands at 10 k-points) and 51 s (with a search for the band edges over many further k-points) on 16 vCPUs (AMD EPYC).", "Together these used 43 vCPU-minutes."]}}